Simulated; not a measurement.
{"formula": "BaTiO3", "space_group": "C222_1", "property": "point defect", "of": {"defect": "Ta on Ti's site", "site": ["Ti", "4a", 0.0271, 0, 0]}, "method": {"name": "r²SCAN supercell at one k-point, searched from several starting structures in PBEsol, relaxed in VASP, given its energies by single points in our DFT code, corrected for its size, and set against HSE06's band edges", "program": "VASP 6.6.1 for the supercells' structures, with our DFT code for their energies, our DFT code for the band edges and the permittivity, and pydefect 0.10.1 for the correction", "known_error": "Twenty donors' levels were 0.15 eV from measured ones on average, but the seven deeper than 0.1 eV were 0.4 off and the worst 1.4; formation energies were 0.5 eV off for Schottky and Frenkel pairs, nearly all in halides, and a like calculation of neutral oxygen vacancies was 0.8 eV off. All those tests but the oxygen vacancies' had VASP's energies for the supercells, and not our DFT code's. The cells weren't relaxed again in our DFT code, which would usually change the energies only slightly."}, "notes": ["Only the nearest neighbours are listed, so longer bonds may be left out. In such a compound of Ti, HSE06's gap may be too wide as well as too narrow, and the levels' depths err with it. The edges' error also passes into the formation energies of charged states, and of those with a shallow or localised carrier.", "Spin–orbit coupling is left out, though it is strong in the 5d shell of Ta, so any level or spin that involves that shell is less sure.", "The remaining notes are on the crystal's structure and ground state.", "The crystal lies 6 meV per atom above another structure of this formula, a measured one (COD 9016624) in space group R3m.", "A real form can lie above another if it is made at high pressure or temperature. DFT can also misrank two forms, as r²SCAN puts rutile above anatase, and hcp Co above bcc.", "The gap in r²SCAN is typically 20 to 30% too narrow, by our tests."], "caution": "Some of these results are doubtful; see the notes after them.", "values": {"host_band_gap_eV": 3.6, "stable_charges": [1, 0], "further_charges_may_be_stable": true, "transition_levels": [{"charges": "+1/0", "above_valence_band_eV": 3.48, "below_conduction_band_eV": 0.12, "kind": "electron localised at the defect"}], "formation_energy_with_fermi_level_at_valence_band_top_eV": {"+1": -3.21, "0": 0.27}, "formation_energy_with_fermi_level_in_mid_gap_eV": -1.41, "growth_for_these_energies": {"favours_the_defect": "most", "chemical_potentials_from_elements_at_0_K_eV": {"Ta": -2.91, "Ti": -3.42}, "in_equilibrium_with": ["solid Ba₅Ti₄TaO₁₅ (structure by analogy)"]}, "unpaired_electrons": {"+1": 0, "0": 1}}, "structure": {"cell": {"a": 5.764, "b": 9.914, "c": 13.987}, "sites": [["Ba", "4b", 0, 0.0009, 0.25], ["Ba", "8c", 0.0146, 0.3343, 0.0966], ["Ti", "4a", 0.0271, 0, 0], ["Ti", "8c", 0.0237, 0.3314, 0.8461], ["O", "4b", 0, 0.5208, 0.25], ["O", "8c", 0.0004, 0.1644, 0.9196], ["O", "8c", 0.2244, 0.2557, 0.7532], ["O", "8c", 0.2473, 0.0822, 0.0806], ["O", "8c", 0.2489, 0.0844, 0.4191]], "relaxed_in": "r²SCAN", "starting_structure": "a calculated one from the Materials Project"}, "ground_state": {"method": "r²SCAN", "program": "our DFT code", "energy_above_hull_meV_per_atom": 6, "magnetic_order": "none"}, "notes_on_the_results": {"notes": ["Charges from +1 to −1 were calculated, in a supercell of 90 atoms whose images lie 9.9 Å apart. There, at one mean-value k-point, away from Γ, VASP relaxed eleven defect structures with PBEsol, and then, with r²SCAN, the best at each charge that the defect held. A relaxation stops, often at its first step in the second functional, once it is predicted to gain under 4 meV more in the first or 8 meV in the second, and that gain is counted. One that runs out of steps may have up to 50 meV left. The size correction (after Kumagai and Oba) uses a static permittivity taken as 29 to over 200 by axis. In our DFT code's perturbation theory with r²SCAN a polar vibration is too near zero in frequency to fix the permittivity, and that vibration is taken as real and very soft. Of two sites it is on the one that is lowest at a charge of +1, by 0.15 eV in PBEsol. Its other charges were started only there, and on another site its levels may differ.", "Aligned by the mean electrostatic potential, HSE06's valence-band top lies 0.72 eV below r²SCAN's, and its conduction-band bottom 0.42 eV above r²SCAN's, whose gap is 2.47 eV with the supercell's settings. Unless it is said below, a deep level stays put while those edges move, so its depth changes by that edge's shift.", "The formation energies and levels are from single points in our DFT code with r²SCAN, at the same k-point, on the structures that VASP relaxed: the perfect cell's and the defect's at a charge of +1, and also as the trapped electron distorts it. The elements' energies are our DFT code's too, as the chemical potentials are. The structures, the spins and the orbitals that decide which states count are VASP's. So are r²SCAN's own gap and band edges above.", "At the level (+1/0) the electron is localised on a pair of Ti that were 2.68 Å apart. Its energy is taken from the orbital that it fills, in the distorted cell with that orbital empty, since r²SCAN would spread it out, and moves with the conduction-band bottom from r²SCAN to HSE06. It isn't known whether the defect can turn negative, since no starting structure put a second electron into the first one's distortion.", "At a charge of +1, it has 6 O at 1.97 to 2.03 Å, where Ti had 6 O at 1.88 to 2.12 Å. At a charge of 0 the defect has the localised electron. It is shared by two Ti, which close from 2.68 to 2.55 Å and hold 33% of its orbital each.", "Where Ta has a partly filled d or f shell, its levels are less sure, since r²SCAN misplaces such a shell. At a charge of −1 the extra electrons spread widely from each of the search's usual starting structures that settled in PBEsol, whose conduction band lies too low. So four distorted starting structures were relaxed again at a k-point where that band lies 0.19 eV higher. None gave a settled structure with those electrons localised in the gap. A DX centre isn't ruled out.", "These further numbers aren't settled. The distortion that traps the electron costs 0.67 eV, so that its light would peak at 2.81 eV.", "O₂ is taken as no richer than at 1000 K and 1 bar, and all else is at 0 K. With the Fermi level less than 3.21 eV above the valence-band top its energy is below zero, so it would form until it had pushed the Fermi level back."]}, "run_times": {"this_property": ["Our DFT code, r²SCAN single point (30 atoms, 24 k-points): 22 s on 4 vCPUs (AMD EPYC).", "Our DFT code, HSE06 single point (30 atoms, 32 k-points): 3.1 min on 16 vCPUs (AMD EPYC).", "Our DFT code, r²SCAN single point with band energies (30 atoms, 75 k-points, bands at 4 k-points): 14 s on 16 vCPUs (AMD EPYC).", "Our DFT code, r²SCAN DFPT Γ-point phonons, permittivity and Born charges with their ground state (30 atoms, 48 k-points, further k-points of its own for the field's response): 2.5 min on 16 vCPUs (AMD EPYC).", "Our DFT code, r²SCAN DFPT Γ-point phonons with their ground state (30 atoms, 192 k-points): 8.7 min on 16 vCPUs (AMD EPYC).", "pydefect, finite-size charge corrections, 18 runs: 2 to 6 s each on 4 vCPUs, summing to 53 s.", "Our DFT code, r²SCAN single point, 3 runs (90 atoms, 1 k-point): from 37 s to 67 s (both of those: charged cell) on 4 vCPUs (Intel Xeon), summing to 2.4 min.", "Our DFT code, r²SCAN single point with band energies (30 atoms, 75 k-points, bands at 13 k-points): 40 s on 4 vCPUs (Intel Xeon).", "Its runs, timed or not, include those on the perfect crystal, and any on an element, but not those behind its hull of competing phases."]}}